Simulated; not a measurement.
{"material": "amorphous SiTiO₄ on Si", "family": "amorphous insulators on silicon, germanium and other cubic channels", "design": {"channel": "Si", "host": "Si", "guest": "Ti", "share": 0.5, "nitrogen": 0}, "what": "one periodic stack of amorphous SiTiO₄ and Si(001), with two interfaces", "formula": "Ti20O96Si108", "method": "A stack is periodic, with two abrupt interfaces on Si(001), and has no native oxide, interlayer, hydrogen or fixed charge. The insulator has just enough extra anions to take the electrons of the faces' cut bonds. The insulator was melted and quenched between the faces by the learned potential PET-MAD, with every mass set to 25 u, under restraints that keep the channel whole, its back bonds free of anions, the anions apart and the film unpolarised. Then r²SCAN relaxed it for up to about eight steps at one k-point, with the channel's inner planes held, and lined up the two sides by the potentials at their atoms. The insulator's edges are medians over 6 cells of the glass alone, which PET-MAD quenched and r²SCAN relaxed. They are from PBE0 with 1/ε∞ of exact exchange, in one snapshot of PET-MAD's zero-point and 300 K vibrations. The channel's edges are HSE06's at r²SCAN's lattice, with the valence edge raised as spin–orbit coupling raises r²SCAN's. The code is our DFT code, but for the channel's lattice and spin–orbit shift and the glass's ε∞, which are VASP's.", "check_against_measurements": {"summary": "This method failed its check, against internal photoemission from one group on 12 channels and photoemission from seven groups on silicon. Between channels, a change in the insulator's conduction edge over the channel's valence edge was 0.68 eV off (root mean square), where 0.5 was allowed and predicting no change gives 0.70. A change of insulator was 0.69 eV off for electrons, against 0.64, and 0.87 for holes, against 0.92. Without silica, both were about twice as far off as predicting no change. Against internal photoemission, the conduction edges of insulators other than silica lay 0.5 eV too low on silicon, on average, and 0.5 eV too high on germanium. Barriers for holes were 0.7 eV too high on average, and Al₂O₃'s and HfO₂'s on silicon 0.9 to 2.3 eV too high. Nine of the alloy channels weren't compared, SiGe among them. The channel's gap, which the barrier for electrons subtracts, is unchecked, as are the density, the permittivity and the bonds.", "properties": {}}, "caveats": ["The potential feels no long-range field, and it sets where the ions near the interface end up, and so the interface's dipole. Melting eight pairs again in r²SCAN moved their mean barriers by up to 0.7 eV, and the standard errors leave that out.", "A stack has a gap if r²SCAN gives it over 0.3 eV at its one k-point. The others are averaged in, and the mean is unsound if they are the majority.", "By our own rule, a cell is partly crystallised if its cations' strongest Bragg peak is over half a perfect crystal's. Glassy ones have 0.15 to 0.4 of it, and some lie between.", "The hybrid's gaps of these glasses can miss those of real films by about 2 eV either way. Silica's is 9.9 eV against a measured 8.9 (Afanas'ev and Stesmans, 2000)."], "against_photoemission": "This very pair wasn't compared. In the check's Si₀.₆Hf₀.₄O₂ on Si, the insulator's conduction edge over the channel's valence edge is 0.28 eV above one group's measured value, and the barrier for holes is 1.22 eV above one group's measured value. In the check's SiO₂ on Si, the insulator's conduction edge over the channel's valence edge is 0.11 eV below the median of 3 series of measurements (whose values span 0.2 eV), and the barrier for holes is 1.13 eV above the median of 5 series of measurements (whose values span 0.5 eV). In the check's TiO₂ on Si, the barrier for holes is 1.13 eV above one group's measured value. This design may miss by another amount.", "this_stack": {"electron_barrier_ev": 1.143, "hole_barrier_ev": 4.317, "r2scan_gap_at_one_k_point_ev": 0.948}, "mean_of_all_stacks": {"electron_barrier_ev": null, "hole_barrier_ev": null, "percent_with_a_gap": 40.0}, "partly_crystallised": false, "strongest_bragg_peak_of_the_cations": 0.178, "mean_atom_of_the_channel_faces": {"bonds_to_insulator_anions": 2.0, "bonds_to_insulator_cations": 0.0, "bonds_along_the_face": 0.0, "share_with_under_four_bonds": 0.062}, "largest_force_left_ev_angstrom": 0.061, "quench_ps": 13.8, "structure_from_learned_potential": {"lattice_angstrom": [[10.88, 0.0, 0.0], [0.0, 10.88, 0.0], [0.0, 0.0, 31.822]], "sites_fractional": [["Si", 0.9647, 0.9549, 0.4365], ["Si", 0.2422, 0.2539, 0.4282], ["Si", 0.9612, 0.4775, 0.4236], ["Si", 0.264, 0.7492, 0.4376], ["Si", 0.4681, 0.9594, 0.4262], ["Si", 0.7627, 0.2662, 0.4188], ["Si", 0.56, 0.537, 0.4238], ["Si", 0.7532, 0.756, 0.4177], ["Si", 0.1141, 0.3705, 0.3849], ["Si", 0.3655, 0.1176, 0.3878], ["Si", 0.1216, 0.8627, 0.3922], ["Si", 0.3787, 0.6201, 0.3906], ["Si", 0.6267, 0.3788, 0.3777], ["Si", 0.8787, 0.1106, 0.388], ["Si", 0.6146, 0.8738, 0.3804], ["Si", 0.877, 0.6254, 0.3793], ["Si", 0.9955, 0.242, 0.3424], ["Si", 0.2417, 0.9939, 0.3447], ["Si", 0.0064, 0.7522, 0.3418], ["Si", 0.2492, 0.4984, 0.3449], ["Si", 0.4923, 0.2441, 0.3427], ["Si", 0.7474, 0.0009, 0.342], ["Si", 0.4925, 0.7422, 0.3413], ["Si", 0.7525, 0.5016, 0.3378], ["Si", 0.125, 0.125, 0.2992], ["Si", 0.375, 0.375, 0.2992], ["Si", 0.125, 0.625, 0.2992], ["Si", 0.375, 0.875, 0.2992], ["Si", 0.625, 0.125, 0.2992], ["Si", 0.875, 0.375, 0.2992], ["Si", 0.625, 0.625, 0.2992], ["Si", 0.875, 0.875, 0.2992], ["Si", 0.0, 0.0, 0.2564], ["Si", 0.25, 0.25, 0.2564], ["Si", 0.0, 0.5, 0.2564], ["Si", 0.25, 0.75, 0.2564], ["Si", 0.5, 0.0, 0.2564], ["Si", 0.75, 0.25, 0.2564], ["Si", 0.5, 0.5, 0.2564], ["Si", 0.75, 0.75, 0.2564], ["Si", 0.125, 0.375, 0.2137], ["Si", 0.375, 0.125, 0.2137], ["Si", 0.125, 0.875, 0.2137], ["Si", 0.375, 0.625, 0.2137], ["Si", 0.625, 0.375, 0.2137], ["Si", 0.875, 0.125, 0.2137], ["Si", 0.625, 0.875, 0.2137], ["Si", 0.875, 0.625, 0.2137], ["Si", 0.0, 0.25, 0.1709], ["Si", 0.25, 0.0, 0.1709], ["Si", 0.0, 0.75, 0.1709], ["Si", 0.25, 0.5, 0.1709], ["Si", 0.5, 0.25, 0.1709], ["Si", 0.75, 0.0, 0.1709], ["Si", 0.5, 0.75, 0.1709], ["Si", 0.75, 0.5, 0.1709], ["Si", 0.125, 0.125, 0.1282], ["Si", 0.375, 0.375, 0.1282], ["Si", 0.125, 0.625, 0.1282], ["Si", 0.375, 0.875, 0.1282], ["Si", 0.625, 0.125, 0.1282], ["Si", 0.875, 0.375, 0.1282], ["Si", 0.625, 0.625, 0.1282], ["Si", 0.875, 0.875, 0.1282], ["Si", 0.0006, 0.0004, 0.0826], ["Si", 0.2491, 0.2492, 0.0862], ["Si", 0.0048, 0.5022, 0.0848], ["Si", 0.2579, 0.7445, 0.082], ["Si", 0.5071, 0.9936, 0.0874], ["Si", 0.7566, 0.2454, 0.087], ["Si", 0.5016, 0.5062, 0.0854], ["Si", 0.7478, 0.7554, 0.0829], ["Si", 0.1413, 0.3839, 0.0416], ["Si", 0.3823, 0.1199, 0.049], ["Si", 0.1335, 0.8768, 0.0407], ["Si", 0.4013, 0.6335, 0.0351], ["Si", 0.6353, 0.3783, 0.0487], ["Si", 0.8781, 0.1343, 0.0385], ["Si", 0.627, 0.8883, 0.0374], ["Si", 0.8783, 0.6302, 0.0426], ["Si", 0.9878, 0.2896, 0.0007], ["Si", 0.2835, 0.9896, 0.0019], ["Si", 0.0069, 0.7493, 0.9992], ["Si", 0.3157, 0.4613, 0.9999], ["Si", 0.506, 0.2525, 0.0108], ["Si", 0.7122, 0.0541, 0.9963], ["Si", 0.5013, 0.7999, 0.9827], ["Si", 0.7685, 0.4831, 0.0036], ["O", 0.0287, 0.9193, 0.781], ["O", 0.5391, 0.4534, 0.7297], ["O", 0.8331, 0.1628, 0.8184], ["O", 0.7816, 0.6243, 0.5958], ["Si", 0.8088, 0.0665, 0.6509], ["O", 0.5589, 0.4492, 0.4658], ["Ti", 0.3924, 0.4425, 0.5835], ["O", 0.8762, 0.3858, 0.9894], ["O", 0.3766, 0.3895, 0.855], ["O", 0.0799, 0.4822, 0.917], ["Si", 0.4934, 0.4818, 0.8512], ["O", 0.3793, 0.7764, 0.6109], ["O", 0.8363, 0.466, 0.9077], ["O", 0.0285, 0.1944, 0.5367], ["Si", 0.1927, 0.8322, 0.8927], ["Ti", 0.9555, 0.9085, 0.9145], ["Ti", 0.159, 0.375, 0.7472], ["O", 0.6838, 0.2701, 0.7609], ["Ti", 0.3034, 0.6619, 0.6431], ["O", 0.9874, 0.6696, 0.5447], ["O", 0.5951, 0.9835, 0.8743], ["O", 0.6018, 0.165, 0.9806], ["Si", 0.7231, 0.9371, 0.5708], ["O", 0.7556, 0.2061, 0.6482], ["O", 0.584, 0.465, 0.8917], ["Si", 0.012, 0.744, 0.667], ["O", 0.7058, 0.7114, 0.6828], ["Si", 0.1675, 0.5857, 0.9367], ["O", 0.9656, 0.0687, 0.9145], ["O", 0.4311, 0.6575, 0.7627], ["O", 0.533, 0.5374, 0.592], ["O", 0.2112, 0.73, 0.8028], ["Si", 0.9692, 0.4471, 0.8862], ["O", 0.8561, 0.3476, 0.525], ["O", 0.6468, 0.0414, 0.787], ["O", 0.1397, 0.9217, 0.9288], ["O", 0.4294, 0.1822, 0.4979], ["O", 0.9301, 0.6824, 0.7866], ["O", 0.2024, 0.1781, 0.8818], ["O", 0.801, 0.3983, 0.8242], ["O", 0.0231, 0.0062, 0.4812], ["Si", 0.806, 0.3354, 0.6294], ["Ti", 0.9056, 0.5153, 0.7965], ["O", 0.9472, 0.6246, 0.689], ["O", 0.8153, 0.8313, 0.5533], ["Ti", 0.6268, 0.1142, 0.9127], ["O", 0.0786, 0.4338, 0.5421], ["O", 0.5677, 0.445, 0.8088], ["O", 0.1342, 0.0642, 0.7171], ["O", 0.718, 0.2291, 0.8853], ["Si", 0.7526, 0.1421, 0.7762], ["O", 0.7368, 0.9654, 0.6792], ["Si", 0.6771, 0.5282, 0.5792], ["O", 0.3127, 0.8876, 0.87], ["O", 0.7566, 0.5101, 0.7534], ["O", 0.6928, 0.5364, 0.5284], ["O", 0.5646, 0.7925, 0.9374], ["Ti", 0.0912, 0.5815, 0.5128], ["Ti", 0.1238, 0.1238, 0.9284], ["O", 0.7126, 0.3915, 0.5956], ["O", 0.9503, 0.0856, 0.6664], ["O", 0.0603, 0.8274, 0.8659], ["O", 0.7188, 0.6581, 0.8894], ["O", 0.9606, 0.3018, 0.8731], ["Ti", 0.4347, 0.351, 0.4932], ["Si", 0.419, 0.5438, 0.7294], ["Si", 0.4814, 0.8831, 0.6176], ["Si", 0.7035, 0.5298, 0.9129], ["O", 0.3558, 0.4552, 0.5282], ["O", 0.5588, 0.0073, 0.4628], ["O", 0.8519, 0.8512, 0.4432], ["Si", 0.6405, 0.4131, 0.766], ["O", 0.2207, 0.0634, 0.5358], ["O", 0.1983, 0.2828, 0.7927], ["O", 0.732, 0.0172, 0.9473], ["O", 0.6226, 0.8478, 0.7418], ["O", 0.097, 0.6505, 0.9755], ["Si", 0.1106, 0.1101, 0.5055], ["O", 0.6874, 0.5334, 0.9638], ["O", 0.4574, 0.8911, 0.8042], ["O", 0.4114, 0.3486, 0.9878], ["O", 0.5932, 0.3054, 0.5271], ["O", 0.3705, 0.2756, 0.588], ["O", 0.6587, 0.6474, 0.4376], ["Si", 0.8259, 0.2733, 0.8519], ["Ti", 0.1046, 0.1573, 0.6718], ["Ti", 0.378, 0.7334, 0.8092], ["O", 0.665, 0.8085, 0.8231], ["O", 0.9382, 0.3182, 0.6035], ["O", 0.336, 0.3585, 0.4464], ["Ti", 0.4279, 0.0174, 0.8636], ["O", 0.674, 0.0362, 0.537], ["Ti", 0.9882, 0.9907, 0.7312], ["O", 0.2071, 0.6822, 0.4795], ["O", 0.1579, 0.718, 0.6629], ["O", 0.3791, 0.8898, 0.9806], ["O", 0.4053, 0.6043, 0.6831], ["Ti", 0.3059, 0.1197, 0.5839], ["O", 0.98, 0.8563, 0.6977], ["O", 0.1947, 0.1235, 0.6252], ["O", 0.8456, 0.3846, 0.4383], ["O", 0.2395, 0.0936, 0.9692], ["O", 0.8522, 0.0883, 0.7432], ["O", 0.5218, 0.874, 0.6666], ["O", 0.4214, 0.0119, 0.602], ["O", 0.055, 0.2504, 0.9577], ["O", 0.0144, 0.4457, 0.7617], ["Ti", 0.7123, 0.3911, 0.5017], ["O", 0.6066, 0.8638, 0.5905], ["Ti", 0.7945, 0.5742, 0.6979], ["O", 0.2183, 0.691, 0.9054], ["Si", 0.8847, 0.7215, 0.5784], ["O", 0.6981, 0.224, 0.463], ["O", 0.9571, 0.7674, 0.62], ["O", 0.9278, 0.8269, 0.9648], ["Ti", 0.6752, 0.8152, 0.8813], ["O", 0.392, 0.1308, 0.8248], ["O", 0.4589, 0.1275, 0.9067], ["O", 0.8028, 0.4344, 0.6677], ["O", 0.1635, 0.1898, 0.4658], ["O", 0.8051, 0.0134, 0.6038], ["Si", 0.9777, 0.3258, 0.5531], ["Si", 0.603, 0.8993, 0.7888], ["O", 0.2849, 0.5113, 0.9531], ["Ti", 0.0495, 0.7779, 0.8081], ["O", 0.0054, 0.539, 0.4675], ["Si", 0.649, 0.8493, 0.6922], ["O", 0.3675, 0.8599, 0.4455], ["O", 0.2924, 0.4715, 0.7399], ["O", 0.9942, 0.5329, 0.8456], ["O", 0.4423, 0.6235, 0.847], ["Ti", 0.2882, 0.2542, 0.8398], ["O", 0.1276, 0.306, 0.6957], ["Ti", 0.5922, 0.1305, 0.4996], ["O", 0.8235, 0.8793, 0.8819], ["O", 0.2742, 0.5301, 0.6094]]}, "structure_after_r2scan": {"lattice_angstrom": [[10.88, 0.0, 0.0], [0.0, 10.88, 0.0], [0.0, 0.0, 31.822]], "sites_fractional": [["Si", 0.9615, 0.9538, 0.4362], ["Si", 0.2381, 0.2516, 0.4281], ["Si", 0.9565, 0.4778, 0.4231], ["Si", 0.2609, 0.7503, 0.4369], ["Si", 0.464, 0.9593, 0.4266], ["Si", 0.7599, 0.2658, 0.4184], ["Si", 0.5586, 0.5377, 0.4229], ["Si", 0.7509, 0.7554, 0.4181], ["Si", 0.1119, 0.3709, 0.3853], ["Si", 0.3632, 0.1175, 0.3881], ["Si", 0.1184, 0.8625, 0.3925], ["Si", 0.3771, 0.6206, 0.391], ["Si", 0.6248, 0.3787, 0.3775], ["Si", 0.8767, 0.1102, 0.3885], ["Si", 0.6124, 0.8744, 0.3811], ["Si", 0.8742, 0.6261, 0.3791], ["Si", 0.9948, 0.2414, 0.3424], ["Si", 0.2405, 0.993, 0.3446], ["Si", 0.0053, 0.7514, 0.3415], ["Si", 0.2487, 0.4983, 0.3448], ["Si", 0.4911, 0.2433, 0.3426], ["Si", 0.7462, 0.9999, 0.3421], ["Si", 0.4922, 0.7421, 0.3414], ["Si", 0.7516, 0.5005, 0.3375], ["Si", 0.125, 0.125, 0.2992], ["Si", 0.375, 0.375, 0.2992], ["Si", 0.125, 0.625, 0.2992], ["Si", 0.375, 0.875, 0.2992], ["Si", 0.625, 0.125, 0.2992], ["Si", 0.875, 0.375, 0.2992], ["Si", 0.625, 0.625, 0.2992], ["Si", 0.875, 0.875, 0.2992], ["Si", 0.0, 0.0, 0.2564], ["Si", 0.25, 0.25, 0.2564], ["Si", 0.0, 0.5, 0.2564], ["Si", 0.25, 0.75, 0.2564], ["Si", 0.5, 0.0, 0.2564], ["Si", 0.75, 0.25, 0.2564], ["Si", 0.5, 0.5, 0.2564], ["Si", 0.75, 0.75, 0.2564], ["Si", 0.125, 0.375, 0.2137], ["Si", 0.375, 0.125, 0.2137], ["Si", 0.125, 0.875, 0.2137], ["Si", 0.375, 0.625, 0.2137], ["Si", 0.625, 0.375, 0.2137], ["Si", 0.875, 0.125, 0.2137], ["Si", 0.625, 0.875, 0.2137], ["Si", 0.875, 0.625, 0.2137], ["Si", 0.0, 0.25, 0.1709], ["Si", 0.25, 0.0, 0.1709], ["Si", 0.0, 0.75, 0.1709], ["Si", 0.25, 0.5, 0.1709], ["Si", 0.5, 0.25, 0.1709], ["Si", 0.75, 0.0, 0.1709], ["Si", 0.5, 0.75, 0.1709], ["Si", 0.75, 0.5, 0.1709], ["Si", 0.125, 0.125, 0.1282], ["Si", 0.375, 0.375, 0.1282], ["Si", 0.125, 0.625, 0.1282], ["Si", 0.375, 0.875, 0.1282], ["Si", 0.625, 0.125, 0.1282], ["Si", 0.875, 0.375, 0.1282], ["Si", 0.625, 0.625, 0.1282], ["Si", 0.875, 0.875, 0.1282], ["Si", 0.9981, 0.0023, 0.0837], ["Si", 0.2456, 0.2518, 0.0865], ["Si", 0.0018, 0.504, 0.0844], ["Si", 0.255, 0.7456, 0.0826], ["Si", 0.5037, 0.9966, 0.0878], ["Si", 0.7545, 0.2475, 0.0874], ["Si", 0.4989, 0.5092, 0.0857], ["Si", 0.7456, 0.7565, 0.0834], ["Si", 0.136, 0.3839, 0.041], ["Si", 0.377, 0.122, 0.0496], ["Si", 0.1272, 0.8773, 0.0423], ["Si", 0.3947, 0.6345, 0.035], ["Si", 0.6316, 0.3803, 0.0498], ["Si", 0.8766, 0.1356, 0.0394], ["Si", 0.6233, 0.8896, 0.0385], ["Si", 0.8714, 0.6303, 0.042], ["Si", 0.9815, 0.2901, 0.0005], ["Si", 0.2754, 0.9898, 0.0043], ["Si", 0.0005, 0.7527, 0.0004], ["Si", 0.3084, 0.4624, 0.0003], ["Si", 0.5014, 0.2552, 0.0128], ["Si", 0.7104, 0.0551, 0.9994], ["Si", 0.4923, 0.8008, 0.9868], ["Si", 0.7613, 0.4818, 0.0032], ["O", 0.016, 0.9174, 0.7827], ["O", 0.5327, 0.4458, 0.7275], ["O", 0.8189, 0.1612, 0.8197], ["O", 0.7727, 0.6213, 0.5957], ["Si", 0.8031, 0.0659, 0.6503], ["O", 0.5539, 0.449, 0.4652], ["Ti", 0.3818, 0.4437, 0.5835], ["O", 0.8695, 0.3855, 0.9882], ["O", 0.3618, 0.3915, 0.8515], ["O", 0.0607, 0.4892, 0.9192], ["Si", 0.4812, 0.4827, 0.8491], ["O", 0.3739, 0.7791, 0.6119], ["O", 0.8196, 0.4694, 0.9058], ["O", 0.0217, 0.1968, 0.5356], ["Si", 0.1821, 0.8335, 0.8939], ["Ti", 0.9407, 0.9071, 0.9146], ["Ti", 0.1505, 0.3636, 0.7477], ["O", 0.6749, 0.2675, 0.7608], ["Ti", 0.2935, 0.6619, 0.6417], ["O", 0.9804, 0.6679, 0.5457], ["O", 0.5665, 0.9907, 0.8818], ["O", 0.6026, 0.1678, 0.9842], ["Si", 0.7182, 0.9366, 0.5712], ["O", 0.752, 0.206, 0.6467], ["O", 0.5673, 0.4618, 0.8906], ["Si", 0.003, 0.7404, 0.6672], ["O", 0.7016, 0.7127, 0.6826], ["Si", 0.1568, 0.5874, 0.9378], ["O", 0.9587, 0.0672, 0.9117], ["O", 0.4197, 0.6463, 0.7589], ["O", 0.5239, 0.536, 0.5925], ["O", 0.1976, 0.7274, 0.8018], ["Si", 0.9553, 0.451, 0.8868], ["O", 0.8518, 0.3557, 0.5244], ["O", 0.6285, 0.0431, 0.7877], ["O", 0.1257, 0.9196, 0.9305], ["O", 0.4255, 0.1819, 0.5003], ["O", 0.9182, 0.6804, 0.7864], ["O", 0.2172, 0.1592, 0.8833], ["O", 0.7925, 0.397, 0.8237], ["O", 0.0177, 0.0043, 0.4818], ["Si", 0.8005, 0.3358, 0.6275], ["Ti", 0.8978, 0.5138, 0.7964], ["O", 0.9415, 0.6196, 0.6897], ["O", 0.8065, 0.8284, 0.5535], ["Ti", 0.6224, 0.1202, 0.9174], ["O", 0.0773, 0.4355, 0.5409], ["O", 0.5586, 0.4447, 0.8073], ["O", 0.1241, 0.0552, 0.7187], ["O", 0.7116, 0.232, 0.8873], ["Si", 0.739, 0.1387, 0.7773], ["O", 0.7286, 0.9673, 0.6787], ["Si", 0.6673, 0.5267, 0.5784], ["O", 0.3023, 0.8966, 0.8737], ["O", 0.749, 0.5064, 0.7523], ["O", 0.6817, 0.537, 0.5279], ["O", 0.5553, 0.796, 0.9409], ["Ti", 0.0849, 0.5851, 0.5116], ["Ti", 0.1153, 0.1188, 0.9289], ["O", 0.7026, 0.39, 0.595], ["O", 0.9424, 0.0835, 0.668], ["O", 0.0495, 0.827, 0.8665], ["O", 0.6926, 0.6593, 0.8899], ["O", 0.9512, 0.3051, 0.8735], ["Ti", 0.4319, 0.35, 0.4929], ["Si", 0.4093, 0.5314, 0.7267], ["Si", 0.4758, 0.8855, 0.6192], ["Si", 0.6852, 0.5288, 0.9125], ["O", 0.354, 0.4551, 0.5284], ["O", 0.5527, 0.0063, 0.4642], ["O", 0.8493, 0.85, 0.4441], ["Si", 0.6325, 0.4105, 0.7648], ["O", 0.2127, 0.0646, 0.5372], ["O", 0.1886, 0.2638, 0.7914], ["O", 0.7303, 0.0224, 0.9496], ["O", 0.6262, 0.8475, 0.7429], ["O", 0.0934, 0.6555, 0.9772], ["Si", 0.1042, 0.1095, 0.5053], ["O", 0.6747, 0.5276, 0.9637], ["O", 0.4354, 0.8803, 0.7941], ["O", 0.407, 0.3512, 0.9893], ["O", 0.5917, 0.3059, 0.5262], ["O", 0.3585, 0.2771, 0.5896], ["O", 0.6575, 0.6465, 0.4386], ["Si", 0.816, 0.2735, 0.8526], ["Ti", 0.0986, 0.1477, 0.6731], ["Ti", 0.3669, 0.7282, 0.8042], ["O", 0.6372, 0.8196, 0.8268], ["O", 0.9326, 0.3229, 0.6018], ["O", 0.3308, 0.3561, 0.4472], ["Ti", 0.4019, 0.0425, 0.8777], ["O", 0.6691, 0.0374, 0.5383], ["Ti", 0.9756, 0.9849, 0.7325], ["O", 0.2012, 0.684, 0.4792], ["O", 0.1499, 0.7194, 0.6634], ["O", 0.3705, 0.8916, 0.9822], ["O", 0.3917, 0.5887, 0.6801], ["Ti", 0.2989, 0.1197, 0.5845], ["O", 0.9683, 0.8515, 0.6985], ["O", 0.1896, 0.1163, 0.6267], ["O", 0.842, 0.3843, 0.4385], ["O", 0.2266, 0.0902, 0.9706], ["O", 0.8399, 0.0827, 0.745], ["O", 0.5139, 0.874, 0.6687], ["O", 0.4168, 0.0153, 0.604], ["O", 0.0453, 0.2466, 0.9569], ["O", 0.0117, 0.4424, 0.7637], ["Ti", 0.7081, 0.3939, 0.5], ["O", 0.6023, 0.8671, 0.5929], ["Ti", 0.7868, 0.5723, 0.6969], ["O", 0.2071, 0.6912, 0.9057], ["Si", 0.8761, 0.7186, 0.5783], ["O", 0.6932, 0.2234, 0.4626], ["O", 0.9461, 0.7637, 0.6208], ["O", 0.9193, 0.8291, 0.966], ["Ti", 0.6501, 0.818, 0.8853], ["O", 0.3974, 0.1356, 0.8305], ["O", 0.4545, 0.1504, 0.9174], ["O", 0.7975, 0.4334, 0.6664], ["O", 0.1601, 0.1874, 0.4661], ["O", 0.8051, 0.0104, 0.6037], ["Si", 0.9743, 0.33, 0.5514], ["Si", 0.584, 0.9003, 0.7883], ["O", 0.2722, 0.5078, 0.9531], ["Ti", 0.0384, 0.7745, 0.8089], ["O", 0.9961, 0.5417, 0.4675], ["Si", 0.6439, 0.8499, 0.6928], ["O", 0.3634, 0.861, 0.4466], ["O", 0.2873, 0.4544, 0.7395], ["O", 0.9834, 0.5355, 0.846], ["O", 0.4318, 0.6242, 0.8444], ["Ti", 0.2813, 0.25, 0.8389], ["O", 0.115, 0.2978, 0.6963], ["Ti", 0.5889, 0.1305, 0.4998], ["O", 0.8025, 0.8762, 0.8853], ["O", 0.2609, 0.5372, 0.6062]]}, "definitions": "The barrier for holes is the channel's valence edge less the insulator's, and that for electrons is the insulator's conduction edge less the channel's. By our own rule, the glass's valence edge passes over one filled level for every 20 anions, which in oxides usually puts it 0.2 to 0.7 eV under the highest, and with nitrogen can put it further. Its conduction edge passes over up to as many empty levels that are spread over fewer than ten atoms.", "notes_on_the_results": {"why_null": "Most of this design's stacks have no gap, so charge can cross their interfaces and pin the line-up. The mean barriers are left null, as are those of each stack with no gap."}, "run_times": ["r²SCAN and HSE06 on the channel's crystal in our DFT code (8 atoms): 26 s on 16 vCPUs (Intel Xeon).", "melt, quench and vibrations of the glass with PET-MAD, 6 runs (108 atoms): 1,523 to 1,794 s each on 4 vCPUs (AMD EPYC).", "r²SCAN relaxation of the glass in our DFT code, 6 runs (108 atoms): 120 to 545 s each on 16 vCPUs (AMD EPYC, Intel Xeon).", "levels of the glass in our DFT code, once with HSE06 and twice with dielectric-dependent PBE0, 6 runs (108 atoms): 301 to 599 s each on 16 vCPUs (AMD EPYC, Intel Xeon).", "melt and quench of the insulator on the channel with PET-MAD, 10 runs (224 atoms): 562 to 3,390 s each on 16 vCPUs (AMD EPYC, Intel Xeon).", "r²SCAN relaxation of the stack in our DFT code, 10 runs (224 atoms): 168 to 427 s each on 16 vCPUs (AMD EPYC, Intel Xeon)."]}